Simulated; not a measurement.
{"formula": "Ge3SiO8", "space_group": "P3_221", "property": "Seebeck coefficient against doping and temperature", "of": {"carriers": "electrons"}, "method": {"name": "Boltzmann equation at a constant relaxation time, on r²SCAN's bands with spin–orbit coupling", "program": "The DFT code and BoltzTraP2 26.3.1", "known_error": "In our only tests with gaps over 1 eV in r²SCAN, on three oxides and TiCoSb, whose gaps reach 2.2 eV, it fell short of all 14 measured coefficients, typically by a third. Our checks add no k-points between the lines that a note describes, so a value can occasionally be off by several times what they show, above all where many bands cross near an edge, as in a supercell."}, "notes": ["Each mass is that of one parabolic band with as many electrons and the same conductivity or Seebeck coefficient.", "The values without an axis are for grains of all orientations side by side.", "While one sign of carrier conducts, the coefficient depends on how the relaxation time changes with energy, and not on its length. The second set of values has scattering in proportion to the density of states, which in doped crystals missed measurements by more, nearly always falling short, and sometimes had the wrong sign.", "The highest power factor is sought among the dopings of 10¹⁷ to 10²¹ per cm³ that give the coefficient the carriers' own sign, and leave the Fermi level within 0.5 eV of the gap.", "Doping only moves the Fermi level in the static crystal's bands, which is crude at 10²¹ per cm³. Phonon drag and polarons are left out, and whether the crystal can be so doped or so heated isn't calculated.", "The remaining notes are on the crystal's structure and ground state.", "The gap in r²SCAN is typically 20 to 30% too narrow, by our tests."], "caution": "Some of these results are doubtful; see the notes after them.", "structure": {"cell": {"a": 9.944, "c": 5.6}, "sites": [["Ge", "3a", 0.2703, 0, "2/3"], ["Ge", "6c", 0.2274, 0.73, 0.0142], ["Si", "3a", 0.7774, 0, "2/3"], ["O", "6c", 0.0523, 0.7101, 0.109], ["O", "6c", 0.0579, 0.1987, 0.0944], ["O", "6c", 0.1476, 0.4494, 0.4339], ["O", "6c", 0.1943, 0.5485, 0.9233]], "relaxed_in": "r²SCAN", "starting_structure": "an ordered model of a disordered alloy, made by putting other elements into a structure from the Materials Project or the Crystallography Open Database and relaxing it with the learned potential PET-OMat"}, "values": {"net_doping_per_cm3": [1e+18, 1e+19, 1e+20, 1e+21], "seebeck_coefficient_microvolt_per_K": {"300 K": [-395, -205, -65, null], "600 K": [-485, -290, -119, null], "900 K": [-539, -342, -160, null]}, "seebeck_coefficient_with_scattering_by_density_of_states_microvolt_per_K": {"300 K": [-350, -164, -40, null], "600 K": [-437, -243, -81, null], "900 K": [-488, -292, -115, null]}, "seebeck_coefficient_by_axis_microvolt_per_K": {"a": {"300 K": [-395, -205, -64, null], "600 K": [-485, -290, -118, null], "900 K": [-538, -341, -158, null]}, "c": {"300 K": [-395, -205, -65, null], "600 K": [-486, -291, -120, null], "900 K": [-540, -344, -162, null]}}, "conductivity_over_relaxation_time_1e18_per_ohm_m_s": {"300 K": [0.059, 0.59, 5.6, null], "600 K": [0.057, 0.57, 5.5, null], "900 K": [0.055, 0.55, 5.3, null]}, "conductivity_over_relaxation_time_by_axis_1e18_per_ohm_m_s": {"a": {"300 K": [0.057, 0.57, 5.4, null], "600 K": [0.055, 0.55, 5.3, null], "900 K": [0.053, 0.53, 5.1, null]}, "c": {"300 K": [0.064, 0.64, 6.1, null], "600 K": [0.062, 0.62, 6.0, null], "900 K": [0.06, 0.6, 5.8, null]}}, "fermi_level_above_the_conduction_band_bottom_eV": {"300 K": [-0.05, 0.02, 0.16, null], "600 K": [-0.16, -0.03, 0.15, null], "900 K": [-0.29, -0.11, 0.12, null]}, "conductivity_mass_in_electron_masses": {"300 K": [0.47, 0.48, 0.5, null], "600 K": [0.49, 0.49, 0.51, null], "900 K": [0.51, 0.51, 0.53, null]}, "seebeck_mass_in_electron_masses": {"300 K": [0.46, 0.47, 0.48, null], "600 K": [0.47, 0.47, 0.48, null], "900 K": [0.47, 0.47, 0.48, null]}, "highest_power_factor_over_relaxation_time_1e10_W_per_m_K2_s": {"300 K": 2.8, "600 K": 7.8, "900 K": 14}, "doping_at_that_power_factor_per_cm3": {"300 K": 3e+19, "600 K": 8e+19, "900 K": 1e+20}, "seebeck_coefficient_at_that_power_factor_microvolt_per_K": {"300 K": -136, "600 K": -136, "900 K": -141}, "gap_of_these_bands_eV": 4.61}, "ground_state": {"method": "r²SCAN", "program": "dft", "energy_above_hull_meV_per_atom": 51, "magnetic_order": "none"}, "notes_on_the_results": {"notes": ["The bands have a gap of 4.61 eV, against a gap of 4.61 eV without spin–orbit coupling.", "Within 0.3 eV of their bottom, the conduction bands have minima at Γ (one valley).", "The sums count the calculated bands' states within 1.2 eV of the band edges, with BoltzTraP2's limit on the Fermi function's argument (fd._FD_XMAX) set to 60. For the second set, our script finds the mean squared velocity at each energy in bins of 0.005 meV, on up to eight randomly shifted k-meshes.", "BoltzTraP2 interpolated the bands from 171 k-points that symmetry leaves distinct, and misses further points near the edges by about 1 meV. The crystal's lattice planes lie up to 8.6 Å apart, so each k-point near a band edge was put on a line of 16 across the zone, at right angles to those planes. As a check, the sums were repeated with lines of half as many, with other random shifts. That changes the given tables of Seebeck coefficients and conductivities by 1% or less, with a coefficient's size taken as at least 86 μV/K and at most 500.", "A null Seebeck coefficient at one doping is where the Fermi level would lie over 0.5 eV beyond the gap, which wasn't calculated."]}, "run_times": {"this_property": ["r²SCAN+SOC single point with band energies, 4 runs (36 atoms, 36 k-points): from 34 s (bands at 4 k-points) to 8.7 min (bands at 135 k-points) on 16 vCPUs, summing to 12 min.", "BoltzTraP2, band interpolation and Boltzmann transport, 2 runs (36 atoms, 58 bands): 43 s (171 irreducible k-points) and 45 s (90 irreducible k-points) on 4 vCPUs (AMD EPYC).", "BoltzTraP2, band interpolation and search for valleys (36 atoms, 58 bands, 42 irreducible k-points): 3 s on 4 vCPUs (AMD EPYC).", "Together these used 3.4 vCPU-hours."]}}